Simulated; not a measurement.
{"formula": "Mn2Co2NiRhGa2", "space_group": "P-4m2", "property": "magnetic ground state among collinear orders", "method": {"name": "r²SCAN", "program": "dft", "known_error": "On metals of V to Ni other than oxides and halides in our tests, it told rightly whether a magnet has a net moment or is an antiferromagnet in 82 of 96, made strong magnets' net moments 14% too large on average, and gave moments to 13 of 22 that have no magnetic order. Its competing phases and elements may have used any of our builds. Put on one zero, their energies agreed within 0.13 meV per atom in nine of ten, but about one magnetic run in fifty ended in another state."}, "notes": ["The moments are spins alone, and a site's is that within a sphere whose radius is about 0.4 of its atom's shortest bond.", "A label such as Co1 counts that element's sites, in the structure's order.", "The polarisation is averaged over about 0.1 eV.", "Moments that are too large can reverse the polarisation's sign, as they do in iron.", "r²SCAN puts the magnetic metals Cr, Fe and Co too low in energy beside many of their compounds, so one that has been made can seem unstable, most of all where that element is among its competing phases.", "In our tests r²SCAN made most magnetic metals' net moments too large, a few by over half. A weak moment can be several times too large, and even a large one may not be real."], "caution": "Some of these results are doubtful; see the notes after them.", "structure": {"cell": {"a": 4.105, "c": 5.828}, "sites": [["Mn", "2g", 0, 0.5, 0.2428], ["Co", "1a", 0, 0, 0], ["Co", "1c", 0.5, 0.5, 0.5], ["Ni", "1b", 0.5, 0.5, 0], ["Rh", "1d", 0, 0, 0.5], ["Ga", "2g", 0, 0.5, 0.7564]], "relaxed_in": "r²SCAN", "starting_structure": "a calculated one from the Open Quantum Materials Database"}, "values": {"magnetic_order": "ferromagnetic", "kind_of_order_is_decided_in_this_method": true, "net_moment_μB_per_formula_unit": 9.43, "magnetisation_T": 1.12, "site_moments_μB": {"Mn": 3.39, "Co1": 1.26, "Co2": 1.21, "Ni": 0.52, "Rh": 0.16, "Ga": -0.07}, "spin_polarisation_at_fermi_level_percent": 40, "list_of_orders": [{"order": "parallel spins", "energy_meV_per_magnetic_atom": 0}, {"order": "spins opposed in none of the Co1–Mn pairs at 2.49 Å, half of the Co2–Mn pairs at 2.54 Å and all of the Mn–Mn pairs at 5.83 Å", "energy_meV_per_magnetic_atom": 56}, {"order": "spins opposed in half of the Co1–Mn pairs at 2.49 Å, none of the Co2–Mn pairs at 2.54 Å and all of the Mn–Mn pairs at 5.83 Å", "energy_meV_per_magnetic_atom": 92}]}, "ground_state": {"method": "r²SCAN", "program": "dft", "energy_above_hull_meV_per_atom": 25}, "notes_on_the_results": {"notes": ["By their coarse meshes of k-points, the list's energies can be several meV off.", "This is the lowest state found from 12 collinear starts. The list's distances and energies, per Mn or Co or Ni atom, are from rougher runs with fewer k-points, on the structure relaxed from parallel spins. With the two compared states relaxed and with the full k-points, the best other state lies 53 meV per Mn or Co or Ni atom higher. The list leaves out further states, from +130 up."]}}